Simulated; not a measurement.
{"formula": "Ba2V4Te3O18", "space_group": "C2/c", "property": "relaxed structure and ground state", "method": {"name": "AM05", "program": "VASP 6.6.1", "in_general": "The crystal is relaxed with density functional theory in VASP, a plane-wave PAW code, using AM05, a GGA functional, with spin. DFT starts from a learned potential's guess (PET-MAD or PET-OMat) where that lies near the starting structure, and from the starting structure too where the guess goes far. A few collinear magnetic orders are tried wherever a moment survives, and the relaxation keeps the starting symmetry unless such an order lowers it. All this is at 0 K, for perfectly ordered crystals, without zero-point energy, spin–orbit coupling, a Hubbard U or long-range dispersion forces. VASP gives the energies, forces and stresses, and our own optimiser moves the atoms and the cell, with the stress corrected for the finite cutoff."}, "structure": {"cell": {"a": 20.125, "b": 5.685, "c": 14.793, "beta": 99.38}, "sites": [["Ba", "8f", 0.164, 0.0829, 0.2916], ["V", "8f", 0.0164, 0.1208, 0.0994], ["V", "8f", 0.2276, 0.039, 0.0904], ["Te", "4e", 0, 0.6531, 0.25], ["Te", "8f", 0.112, 0.3962, 0.9649], ["O", "8f", 0.0303, 0.1744, 0.9827], ["O", "8f", 0.0428, 0.1228, 0.6837], ["O", "8f", 0.0555, 0.2473, 0.3848], ["O", "8f", 0.0765, 0.2991, 0.1496], ["O", "8f", 0.0915, 0.2976, 0.8404], ["O", "8f", 0.1714, 0.124, 0.9863], ["O", "8f", 0.1947, 0.1694, 0.6451], ["O", "8f", 0.1931, 0.4287, 0.4275], ["O", "8f", 0.2362, 0.2658, 0.1611]], "relaxed_in": "AM05", "starting_structure": "a measured one from the Crystallography Open Database", "before_relaxation": {"space_group": "C2/c", "cell": {"a": 19.81, "b": 5.619, "c": 14.817, "beta": 98.87}, "sites": [["Ba", "8f", 0.164, 0.0646, 0.2953], ["V", "8f", 0.0176, 0.0934, 0.1012], ["V", "8f", 0.2258, 0.0166, 0.0868], ["Te", "4e", 0, 0.6253, 0.25], ["Te", "8f", 0.1101, 0.3997, 0.9691], ["O", "8f", 0.0253, 0.1855, 0.9816], ["O", "8f", 0.0456, 0.155, 0.6861], ["O", "8f", 0.0528, 0.2106, 0.3734], ["O", "8f", 0.0802, 0.2718, 0.1486], ["O", "8f", 0.0906, 0.3262, 0.8438], ["O", "8f", 0.1667, 0.1241, 0.9864], ["O", "8f", 0.1944, 0.2002, 0.6409], ["O", "8f", 0.1944, 0.4144, 0.4371], ["O", "8f", 0.237, 0.2387, 0.1606]]}}, "values": {"volume_Å3_per_atom": 15.46, "density_g_per_cm3": 4.57, "band_gap_eV": 2.75, "least_direct_gap_eV": 2.83, "magnetic_order": "none"}, "measured": ["Measured at an unlisted temperature: a = 19.810 Å, b = 5.619 Å, c = 14.817 Å and β = 98.87° (Liang et al., Journal of Solid State Chemistry, 2017; COD 1560485). The relaxed volume is 2.5% larger. In the measured cell, the relaxed fractional coordinates put every atom within 0.27 Å of its measured place."], "notes_on_the_results": {"notes": ["Relaxed Ba₂V₄Te₃O₁₈: space group C2/c, 54 atoms in the primitive cell, 15.46 Å³ per atom, 4.57 g/cm³", "Neighbours: Ba has 10 O at 2.70 to 3.18 Å. V1 has 5 O (4 at 1.66 to 1.88 and 1 at 2.19 Å). V2 has 4 O at 1.64 to 1.82 Å [VO₄ tetrahedron, uneven bonds, angles 105 to 115°]. Te1 and Te2 have 4 O at 1.90 to 2.12 Å. O1 has 2 V at 1.82 and 2.19 Å and 1 Te at 2.12 Å. O2, O6 and O8 have 1 V at 1.77 to 1.88 Å, 1 Te at 1.90 to 2.06 Å (V–O–Te 129 to 137°) and 1 Ba at 2.80 to 3.09 Å. O3 and O4 have 1 V at 1.66 to 1.67 Å and 1 Ba at 2.80 to 2.92 Å. O5 has 2 Te at 1.90 and 2.11 Å (127° apart) and 1 Ba at 2.77 Å. O7 has 1 V at 1.64 Å and 2 Ba at 2.75 and 3.18 Å. O9 has 1 V at 1.65 Å and 2 Ba at 2.70 and 2.80 Å. The shortest V–V distance is 3.21 Å and Ba–V 3.44 Å.", "DFT ends in this structure both from the starting structure and from a learned potential's guess.", "Elemental O couldn't be calculated in AM05, so there is no formation energy.", "Magnetism: no moments survive from a start with parallel spins.", "Band gap (AM05): 2.75 eV, indirect, from the zone-boundary point k = (1, 0, 0) to a point near k = (0, 0.16, 0). The least direct gap is 2.83 eV, at a point near k = (0.69, 0.16, 0.05). Here k is in the reciprocal axes of the conventional cell."]}, "run_times": {"this_calculation": ["The learned potential PET-OMat, first guess at the structure, which DFT may not use (54 atoms): 11 s on 4 vCPUs (Intel Xeon).", "VASP, AM05 single point, 3 runs (54 atoms): from 15 min (36 k-points) to 2.4 h (10 k-points, spin-polarised, light settings) on 32 vCPUs, summing to 4.7 h.", "The learned potential PET-OMat, finite-difference Hessian to precondition DFT's relaxation, 2 runs (54 atoms): 15 to 19 s each on 4 vCPUs (Intel Xeon).", "VASP, AM05 relaxation, 2 runs (54 atoms): 54 min (9 k-points, 7 steps) and 54 min (10 k-points, 5 steps) on 32 vCPUs (Intel Xeon).", "VASP, AM05 single point with band energies (54 atoms, 15 k-points, bands at 141 k-points): 95 min on 32 vCPUs (Intel Xeon).", "Together these used 259 vCPU-hours."]}}